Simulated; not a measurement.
{"formula": "SrCoI4", "space_group": "I4_1/amd", "property": "magnetic ground state among collinear orders", "method": {"name": "r²SCAN+U+rVV10 (U = 2.3 eV on Co)", "program": "dft", "known_error": "On oxides and halides with a U in our tests, it told rightly whether a magnet has a net moment or is an antiferromagnet in 158 of 184, missed measured ordered moments by 0.3 μB on average, and gave an order to 10 of 11 that really have none. Its competing phases and elements may have used any of our builds. Put on one zero, their energies agreed within 0.13 meV per atom in nine of ten, but about one magnetic run in fifty ended in another state."}, "notes": ["The moments are spins alone, and a site's is that within a sphere whose radius is about 0.4 of its atom's shortest bond.", "The values with spin–orbit coupling rest on a further run, with no atom moved and the spins started along c. All the others leave it out.", "In our tests on five chlorides and bromides, the gap in r²SCAN with a U was up to 1.5 eV too narrow.", "With spin–orbit coupling a gap in r²SCAN+U+rVV10 is usually too narrow, so it needn't be nearer the real one than the gap without."], "caution": "Some of these results are doubtful; see the notes after them.", "structure": {"origin_choice": 2, "cell": {"a": 10.458, "c": 9.225}, "sites": [["Sr", "4a", 0, 0.75, 0.125], ["Co", "4b", 0, 0.25, 0.375], ["I", "16h", 0, 0.0635, 0.1902]], "relaxed_in": "r²SCAN+U+rVV10 (U = 2.3 eV on Co)", "starting_structure": "a guess, made by putting other elements into a known structure and scaling its cell"}, "values": {"magnetic_order": "antiferromagnetic", "kind_of_order_is_decided_in_this_method": true, "net_moment_μB_per_formula_unit": 0.0, "site_moments_μB": {"Co": [2.58, -2.58], "I": [0.03, -0.03]}, "with_spin_orbit": {"sizes_of_spin_moments_μB": {"Co": 2.57}}, "without_it_on_the_same_k_points": {"sizes_of_spin_moments_μB": {"Co": 2.58}}, "list_of_orders": [{"order": "the ground state's order (spins opposed in all of the Co–Co pairs at 5.72 Å)", "energy_meV_per_magnetic_atom": -6.8}, {"order": "spins opposed in 1/4 of the Co–Co pairs at 5.72 Å", "energy_meV_per_magnetic_atom": -5.3}, {"order": "spins opposed in half of the Co–Co pairs at 5.72 Å", "energy_meV_per_magnetic_atom": -4.0}, {"order": "spins opposed in 3/4 of the Co–Co pairs at 5.72 Å", "energy_meV_per_magnetic_atom": -2.6}, {"order": "parallel spins", "energy_meV_per_magnetic_atom": 0}]}, "ground_state": {"method": "r²SCAN+U+rVV10", "program": "dft", "energy_above_hull_meV_per_atom": 62}, "notes_on_the_results": {"notes": ["By their coarse meshes of k-points, the list's energies can be several meV off.", "Spins are opposed in all of the Co–Co pairs at 5.72 Å. The spins form alternating (110) layers, 3.7 Å apart.", "This is the lowest state found from six collinear starts. The list's distances and energies, per Co, are from rougher runs with fewer k-points, on the structure relaxed from parallel spins. With the two compared states relaxed and with the full k-points, this state lies 6.7 meV per Co below parallel spins. The list leaves out the state without moments, which lies at +3189.", "The electrons with a U may settle in several states, and this is the lowest that a search found in this cell."]}}